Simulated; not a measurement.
{"formula": "La5Pd2Au", "space_group": "I4/mcm", "property": "relaxed structure and formation energy", "method": {"name": "r²SCAN", "program": "dft", "known_error": "On alloys and other crystals with few anions or none in our tests, it missed measured formation enthalpies by 0.05 eV per atom and volumes by 1.5% on average. Its competing phases and elements may have used any of our builds. Put on one zero, their energies agreed within 0.13 meV per atom in nine of ten, but about one magnetic run in fifty ended in another state."}, "notes": ["The values with spin–orbit coupling rest on a further run, with no atom moved and the spins started along c. All the others leave it out.", "The hull is built from a list of measured and predicted phases of these elements, in the same method. Most of those were relaxed by a learned potential and then loosely by DFT, which in a few left the potential's cell as it was.", "In our tests the cohesive energies of 22 transition metals missed by 0.4 eV per atom on average, and a compound carries its elements' errors in proportion.", "The states at the Fermi level are averaged over about 0.1 eV.", "A label such as La1 counts that element's sites, in the structure's order.", "The formation energy is relative to double hcp La, fcc Pd (ferromagnetic in r²SCAN, unlike the real metal; the moments lower that metal by about 10 meV per Pd atom) and fcc Au.", "Our list of phases has no other structure of this formula, so none was compared."], "caution": "Some of these results are doubtful; see the notes after them.", "values": {"formation_energy_eV_per_atom": -0.627, "energy_above_hull_meV_per_atom": 41, "cohesive_energy_eV_per_atom": 4.54, "band_gap_eV": 0.0, "states_at_fermi_level_per_eV_per_atom": 0.9, "unenhanced_sommerfeld_coefficient_mJ_per_K2_per_mol_of_atoms": 2.13, "density_g_per_cm3": 8.07, "volume_Å3_per_atom": 28.4, "magnetic_order": "ferromagnetic", "kind_of_order_is_decided_in_this_method": true, "net_moment_μB_per_formula_unit": 1.43, "formation_energy_with_spin_orbit_eV_per_atom": -0.636, "band_gap_with_spin_orbit_eV": 0.0, "states_at_fermi_level_with_spin_orbit_per_eV_per_atom": 0.91, "dimensions_of_bonding": 3, "is_polar": false, "nearest_neighbours_Å": {"Pd–Pd": 2.96, "La–Pd": 3.09, "La–Au": 3.36}, "neighbours": {"La1": "4 Pd at 3.24 Å, 2 Au at 3.36 Å and 8 La at 3.64 Å", "La2": "3 Pd (2 at 3.09 and 1 at 3.12 Å), 2 Au at 3.39 Å and 7 La at 3.49 to 3.89 Å", "Pd": "1 Pd at 2.96 Å and 8 La (4 at 3.09, 2 at 3.12 and 2 at 3.24 Å)", "Au": "10 La (2 at 3.36 and 8 at 3.39 Å)"}, "lowest_mixture_of_other_formulas": [{"formula": "La2Au", "space_group": "Pnma", "share_of_atoms": 0.375, "formation_energy_eV_per_atom": -0.632, "structure_is_from": "the Materials Project"}, {"formula": "LaPd", "space_group": "Cmcm", "share_of_atoms": 0.312, "formation_energy_eV_per_atom": -0.844, "structure_is_from": "the Materials Project"}, {"formula": "La7Pd3", "space_group": "P6_3mc", "share_of_atoms": 0.312, "formation_energy_eV_per_atom": -0.534, "structure_is_from": "the Materials Project"}], "energy_above_that_mixture_meV_per_atom": 41}, "structure": {"cell": {"a": 8.227, "c": 13.425}, "sites": [["La", "4c", 0, 0, 0], ["La", "16l", 0.1625, 0.6625, 0.1446], ["Pd", "8h", 0.3727, 0.8727, 0], ["Au", "4a", 0, 0, 0.25]], "relaxed_in": "r²SCAN", "before_relaxation": {"source": "a calculated one from the Alexandria database", "space_group": "I4/mcm", "cell": {"a": 8.282, "c": 13.21}, "sites": [["La", "4c", 0, 0, 0], ["La", "16l", 0.1614, 0.6614, 0.1456], ["Pd", "8h", 0.3713, 0.8713, 0], ["Au", "4a", 0, 0, 0.25]]}}, "notes_on_the_results": {"notes": ["DFT reaches this structure both by itself and after a learned potential has taken the relaxation's first steps. No distortion of lower symmetry was looked for, except any that an order of spins or orbitals brings, so the crystal may be unstable against one.", "DFT often gives a metal weak moments that the real one lacks, so this one's may not be real."]}, "run_times": {"relaxation_and_ground_state": ["The learned potential PET-MAD, first guess at the structure, which DFT may not use (16 atoms): 12 s on 4 vCPUs (Intel Xeon).", "r²SCAN single point, 8 runs (16 atoms): from 26 s (75 k-points, light settings) to 87 s (3×3×3 k-mesh, spin-polarised) on 4 vCPUs (Intel Xeon), summing to 8.9 min.", "r²SCAN single point, 4 runs (16 atoms, spin-polarised): from 41 s to 89 s (both of those: 75 k-points, light settings) on 16 vCPUs (Intel Xeon), summing to 3.6 min.", "r²SCAN relaxation, 3 runs (16 atoms): from 24 s (32 k-points, spin-polarised, 3 steps) to 78 s (5×5×5 k-mesh, spin-polarised, 8 steps) on 16 vCPUs, summing to 2.2 min.", "r²SCAN single point with band energies (16 atoms, 200 k-points, bands at 59 k-points, spin-polarised): 84 s on 16 vCPUs (Intel Xeon).", "r²SCAN single point with density of states (16 atoms, 75 k-points, 600-point k-mesh for the density of states, spin-polarised): 38 s on 16 vCPUs (Intel Xeon).", "r²SCAN+SOC single point with density of states (16 atoms, 75 k-points, 600-point k-mesh for the density of states): 4.4 min on 16 vCPUs (Intel Xeon).", "Together these used 3.9 vCPU-hours."]}}